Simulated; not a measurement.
{"formula": "AgGaTeSe", "space_group": "Cc", "property": "point defect", "of": {"defect": "Se vacancy"}, "method": {"name": "HSE06 supercell at one k-point, with the atoms held where r²SCAN+rVV10 left them after a search in PBEsol, and corrected for its size", "program": "VASP 6.6.1, with our DFT code for the band gap and the permittivities, and pydefect 0.10.1 for the correction", "known_error": "Seven anion vacancies' levels were 0.5 eV from measured ones on average."}, "notes": ["Charges from +2 to −2 were calculated, in a supercell of 48 atoms whose images lie 11.2 Å apart. There, at one mean-value k-point, away from Γ, VASP relaxed 13 defect structures with PBEsol, and then, with r²SCAN+rVV10, the best at each charge that the defect held. A relaxation stops, often at its first step in the second functional, once it is predicted to gain under 4 meV more in the first or 8 meV in the second, and that gain is counted. One that runs out of steps may have up to 50 meV left. The size correction (after Kumagai and Oba) uses a static permittivity of 11.2 to 11.7 by axis.", "Only the nearest neighbours are listed, so longer bonds may be left out.", "The remaining notes are on the crystal's structure and ground state.", "r²SCAN+rVV10 puts Cu's and Ag's filled d levels too high, so such a compound's gap is typically 0.6 to 1.1 eV too narrow, and can close."], "caution": "Some of these results are doubtful; see the notes after them.", "values": {"host_band_gap_eV": 1.29, "stable_charges": [2, 0, -1, -2], "transition_levels": [{"charges": "+2/0", "above_valence_band_eV": 0.39, "below_conduction_band_eV": 0.9}, {"charges": "0/-1", "above_valence_band_eV": 0.81, "below_conduction_band_eV": 0.48}, {"charges": "-1/-2", "above_valence_band_eV": 1.14, "below_conduction_band_eV": 0.15}]}, "structure": {"cell": {"a": 8.706, "b": 8.704, "c": 7.113, "beta": 126.12}, "sites": [["Ag", "4a", 0, 0.135, 0], ["Ga", "4a", 0.0229, 0.3848, 0.4991], ["Te", "4a", 0.152, 0.1351, 0.7505], ["Se", "4a", 0.1268, 0.3899, 0.2485]], "relaxed_in": "r²SCAN+rVV10", "starting_structure": "a calculated one from the Open Quantum Materials Database"}, "ground_state": {"method": "r²SCAN+rVV10", "program": "our DFT code", "energy_above_hull_meV_per_atom": 12, "magnetic_order": "none"}, "notes_on_the_results": {"notes": ["VASP then ran HSE06 on five of the defect's structures and on the perfect cell, with the atoms held. Those are the states that were stable in r²SCAN or might become so, and the hybrid hasn't tested any other charge. The valence-band top is the perfect cell's highest level, moved by r²SCAN's step from its k-point to the true top, and the gap of 1.3 eV is HSE06's by our DFT code. These values leave out spin–orbit coupling, which narrows the ground state's gap by 0.09 eV.", "As the Fermi level rises through the gap, the defect's charge goes from +2 to 0, then −1, then −2. (+2/0) lies 0.39 eV above the valence-band top and 0.90 eV below the conduction-band bottom. It takes more than one electron at once (negative U), and there the charge +1 lies 0.66 eV higher. (0/−1) lies 0.81 eV above the valence-band top and 0.48 eV below the conduction-band bottom. (−1/−2) lies 1.14 eV above the valence-band top and 0.15 eV below the conduction-band bottom.", "Counting from the valence-band top, the study from r²SCAN+rVV10's energies, in the same gap, has (+2/0) at 0.24 eV; (0/−1) at 0.44 eV; (−1/−2) at 1.10 eV.", "At a charge of +2, its 2 nearest Ga (at first 2.43 Å away) move about 0.8 Å outwards, and its 2 nearest Ag (at first 2.64 Å away) move about 0.75 Å outwards. At a charge of 0, its 2 nearest Ga (at first 2.43 Å away) move about 0.5 Å inwards, and its 2 nearest Ag (at first 2.64 Å away) move about 0.7 Å outwards. At a charge of −1, with one unpaired electron and 54% of the atoms' spin on two Ga, one Te and one Se, one Ag atom nearby moves 1.2 Å towards the site, and then has 2 Ga at 2.71 to 2.87 Å, 1 Ag at 2.75 Å, 1 Te at 2.94 Å and 1 Se at 3.02 Å, while one other Ag atom moves 1.0 Å towards the site. At a charge of −2, one Ag atom nearby moves 1.0 Å towards the site, and then has 2 Ga at 2.61 to 2.91 Å, 1 Ag at 2.82 Å, 1 Te at 2.96 Å and 1 Se at 3.01 Å, while one other Ag atom moves 0.9 Å towards the site.", "That near the conduction-band bottom, and at so high a charge, (−1/−2) may not lie in the gap at all, given the error of the correction for the cell's size."]}, "run_times": {"this_property": ["Our DFT code, r²SCAN single point, 2 runs (8 atoms): 15 s (48 k-points) and 31 s (180 k-points) on 4 vCPUs (AMD EPYC).", "Our DFT code, r²SCAN single point with band energies (8 atoms, 5×5×5 k-mesh, bands at 171 k-points): 18 s on 16 vCPUs (AMD EPYC).", "Our DFT code, r²SCAN single point with band energies, 2 runs (8 atoms): 15 s (80 k-points, bands at 4 k-points) and 20 s (5×5×5 k-mesh, bands at 5 k-points) on 4 vCPUs (AMD EPYC).", "Our DFT code, HSE06 single point with band energies (8 atoms, 75 k-points, bands at 1 k-point): 1.8 min on 16 vCPUs (AMD EPYC).", "Our DFT code, HSE06 single point (8 atoms, 75 k-points): 94 s on 16 vCPUs (AMD EPYC).", "Our DFT code, r²SCAN DFPT Γ-point phonons, permittivity and Born charges with their ground state (8 atoms, 5×5×5 k-mesh, 294-point k-mesh for the density and further k-points of its own for the field's response): 3.2 min on 16 vCPUs (AMD EPYC).", "pydefect, finite-size charge corrections, 18 runs: 2 to 3 s each on 4 vCPUs, summing to 37 s.", "Its runs, timed or not, include those on the perfect crystal, and the semilocal search for the defect's structures."]}}